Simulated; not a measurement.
{"material": "amorphous SiO₂/largely crystalline HfO₂ with an oxide layer of 75% Ra and 25% Y", "family": "dipole layers between amorphous silica and largely crystalline hafnia", "design": {"dopant": "Ra", "codopant": "Y", "share": 25}, "added_cations_1e14_per_cm2": {"Ra": 5.44, "Y": 1.81}, "method": "Learned potentials made this structure. NEP89 quenched the two films, and PET-MAD relaxed them, and then, with every mass set to 25 u, melted the middle of the stack at 5000 K, held it at 3200 K for 4.5 ps, cooled it to 1400 K in 9 ps and then to 100 K, and relaxed it. r²SCAN at 500 eV (PAW, Γ point, dipole correction) then relaxed it for up to 12 steps, towards 0.12 eV/Å. Atoms tagged 0 stayed where the potentials put them, and those tagged 2 moved as one body. The undoped stacks' and crystalline oxides' values were calculated beforehand in the DFT code, with the same PAW files. A threshold shift is the vacuum step of a blank, which is the same stack with a layer of HfO₂, less this stack's.", "check_against_measurements": "This method missed its check: for six elements, differences between mean shifts were 0.32 V off, where 0.25 was allowed and predicting no change gives 0.44. That supports a large change's direction, and not its size. The other quantities are unchecked. No measured shift was compared for Ra. Measured with Y alone, in other stacks: −0.14 V for 0.1 nm of its oxide, and −0.22 V for 0.7 nm (Zheng et al., IEEE Transactions on Electron Devices, 2022).", "limits": "There is no silicon channel, gate metal or fixed charge, and the layer was put at the interface by hand. The potentials have no explicit long-range electrostatics. PET-MAD's energies favour large dipoles more than r²SCAN's do, so it probably exaggerates differences between layers. The slab's free faces can set its gap. The melt's height is fixed by an assumed volume for each oxide, which the added thickness mostly repeats.", "note": "This is one small glass. Its step scatters from glass to glass by 0.6 to 1.2 V, depending on the layer, so only the mean of many is a prediction. A state's shares are as the DFT code divides it among the atoms, and another division would give other shares.", "zero_of_the_shifts": "The blank only adds HfO₂ to HfO₂, which should shift nothing, yet its vacuum step lies 0.26 ± 0.05 V from that of the stack with no layer, for an unknown cause. So the zero of these shifts is unsure by about that much, and those from the blank were mostly more negative than the measured ones.", "threshold_shift_of_all_cells_V": {"mean": -0.952, "standard_error": 0.089, "cells": 128, "mean_from_the_stack_with_no_layer": -0.687}, "r2SCAN": {"vacuum_step_hafnia_less_silica_eV": -0.475, "slab_gap_eV": 3.957, "highest_filled_state_shares": {"Si": 0.0, "O": 0.92, "Hf": 0.02, "Ra": 0.05, "Y": 0.0}, "lowest_empty_state_shares": {"Si": 0.16, "O": 0.63, "Hf": 0.04, "Ra": 0.15, "Y": 0.01}, "threshold_shift_V": -0.773, "largest_force_left_eV_per_angstrom": 0.089, "dopants": {"Ra": {"effective_coordination_number": 5.3, "oxygen_bond_angstrom": 2.726, "share_of_its_oxygens_on_Si": 0.27, "share_of_its_oxygens_on_Hf": 0.88}, "Y": {"effective_coordination_number": 4.57, "oxygen_bond_angstrom": 2.235, "share_of_its_oxygens_on_Si": 0.5, "share_of_its_oxygens_on_Hf": 0.6}}, "Si_O_Si_bridges": 44, "oxygens_on_one_Si": 8, "O_O_bonds": 0}, "structure_from_the_learned_potentials": {"cell_angstrom": [10.5, 10.5, 30.0], "elements": "Si O O O O O O Si O Si O O Si O Si Si O O O O O O O Si O Si Si Si O Si O O Si O Si O O O Si Si O O O O O O Si Si O O O O O O Si Si O O O O O Si Si O O O O Si O Si O Si Hf O O Hf O O Hf Hf Hf O O Hf O O Hf O O O O O O Hf Hf O O Hf O O O O O O O O Hf O O Hf O O Hf Hf O O Hf O O O O O O Hf O Hf O O O Hf O O O Hf Hf Hf Hf O O O O O Hf Hf O O Ra Ra Y Ra Ra Y O O Ra O Ra O O O O", "tags": "11101010101011101001100101010110001111101001011000011100110100110100000121111222111222112121221211121112111222122122121122212111121221212121222211111111111111111", "positions_angstrom": [[10.199, 2.514, 10.594], [3.844, 9.108, 10.36], [8.051, 8.343, 11.712], [4.388, 4.452, 6.23], [2.086, 7.349, 11.515], [7.135, 4.186, 6.163], [1.647, 10.384, 11.033], [8.097, 5.47, 6.539], [5.853, 2.59, 12.203], [2.338, 1.19, 5.975], [6.246, 1.172, 10.011], [5.652, 2.505, 7.608], [5.272, 6.239, 9.153], [9.01, 3.44, 9.979], [7.064, 8.974, 12.852], [0.326, 8.301, 8.6], [5.77, 7.873, 12.898], [5.387, 7.601, 8.208], [7.51, 8.94, 7.141], [6.587, 10.476, 12.428], [3.647, 6.426, 9.607], [2.685, 3.723, 7.943], [7.8, 0.941, 7.732], [10.481, 10.025, 11.123], [9.202, 10.196, 5.586], [5.758, 1.094, 11.568], [0.176, 9.542, 5.917], [1.169, 6.938, 12.864], [9.549, 5.746, 5.838], [3.206, 0.106, 10.571], [3.853, 3.89, 10.901], [5.148, 8.707, 5.946], [6.307, 1.23, 8.379], [0.181, 9.492, 7.532], [2.892, 7.798, 10.127], [3.572, 3.257, 13.415], [10.125, 8.822, 10.012], [5.158, 5.181, 12.841], [9.295, 5.005, 9.489], [5.132, 10.328, 6.202], [8.55, 6.142, 10.364], [1.743, 5.409, 6.002], [5.978, 4.854, 8.444], [7.661, 4.053, 20.896], [0.517, 6.892, 7.809], [3.285, 1.398, 9.589], [4.628, 3.695, 12.278], [0.481, 6.482, 6.235], [0.49, 7.967, 5.45], [2.345, 2.781, 5.517], [3.814, 0.568, 5.657], [5.936, 6.414, 10.625], [1.892, 8.38, 9.054], [9.792, 0.94, 10.638], [2.765, 4.144, 6.372], [6.256, 7.944, 6.877], [0.353, 5.256, 9.713], [10.152, 6.648, 12.365], [8.501, 5.274, 8.114], [4.176, 0.633, 11.798], [6.557, 0.323, 5.54], [7.849, 10.387, 6.47], [6.056, 6.372, 12.23], [1.013, 7.921, 14.099], [1.267, 0.123, 5.345], [1.024, 2.687, 9.613], [5.297, 0.058, 7.828], [2.272, 2.344, 8.688], [1.971, 1.234, 7.558], [5.749, 4.013, 7.054], [7.004, 6.656, 6.259], [8.675, 6.833, 11.776], [10.148, 2.289, 24.22], [5.056, 1.201, 19.47], [10.167, 10.466, 19.492], [0.772, 6.07, 20.499], [3.774, 0.298, 17.076], [3.751, 4.038, 24.646], [2.308, 7.537, 23.125], [4.899, 5.786, 24.212], [9.854, 9.103, 14.91], [7.054, 9.254, 18.624], [4.472, 6.296, 19.959], [10.147, 5.788, 24.228], [6.148, 5.787, 22.628], [6.19, 0.536, 24.594], [0.975, 2.314, 20.505], [8.948, 10.079, 16.483], [8.999, 7.54, 24.655], [2.113, 2.004, 18.865], [9.002, 0.545, 24.654], [2.08, 0.534, 20.98], [9.0, 4.037, 24.65], [4.897, 9.284, 24.218], [0.889, 9.328, 20.527], [0.898, 9.282, 22.643], [10.188, 9.8, 12.684], [8.518, 4.099, 18.803], [7.586, 6.051, 12.736], [0.942, 4.04, 24.593], [7.032, 5.517, 18.644], [1.79, 6.217, 18.689], [9.905, 5.546, 19.156], [3.426, 9.285, 22.831], [7.088, 7.529, 20.96], [4.316, 7.506, 17.343], [2.8, 4.503, 14.907], [8.678, 2.29, 22.831], [0.942, 0.539, 24.593], [7.564, 7.539, 23.121], [1.739, 5.826, 16.01], [3.75, 7.537, 24.645], [10.149, 9.288, 24.23], [3.373, 7.604, 19.048], [8.677, 9.291, 22.844], [3.422, 5.787, 22.829], [0.219, 5.89, 17.207], [0.905, 2.288, 22.637], [1.723, 4.132, 20.872], [4.372, 9.204, 19.903], [0.896, 5.792, 22.641], [3.429, 2.286, 22.836], [6.191, 4.044, 24.593], [6.395, 2.326, 20.431], [3.751, 0.535, 24.649], [6.283, 9.31, 20.458], [9.396, 4.373, 16.951], [5.134, 3.854, 20.463], [9.898, 2.794, 19.533], [7.565, 0.54, 23.126], [2.126, 7.564, 20.977], [8.676, 5.79, 22.84], [6.19, 7.533, 24.589], [6.211, 5.633, 20.503], [7.562, 4.04, 23.121], [3.338, 0.354, 18.968], [4.897, 2.287, 24.225], [2.006, 9.216, 18.775], [6.151, 2.293, 22.642], [0.839, 10.301, 15.329], [0.941, 7.539, 24.603], [6.151, 9.283, 22.636], [2.313, 4.036, 23.12], [2.314, 0.536, 23.122], [10.135, 7.812, 20.195], [1.904, 5.523, 13.194], [0.125, 1.672, 17.069], [1.729, 1.398, 13.444], [1.847, 4.654, 11.049], [6.44, 6.315, 16.19], [3.697, 4.083, 18.34], [9.128, 8.896, 18.373], [4.486, 4.679, 15.884], [1.817, 2.996, 15.572], [6.411, 0.64, 16.877], [9.874, 7.582, 16.558], [3.029, 8.745, 15.543], [7.255, 0.503, 21.02], [7.218, 2.555, 18.551], [0.366, 3.099, 11.946], [7.819, 8.946, 14.273]]}, "structure_after_r2SCAN": {"cell_angstrom": [10.5, 10.5, 30.0], "elements": "Si O O O O O O Si O Si O O Si O Si Si O O O O O O O Si O Si Si Si O Si O O Si O Si O O O Si Si O O O O O O Si Si O O O O O O Si Si O O O O O Si Si O O O O Si O Si O Si Hf O O Hf O O Hf Hf Hf O O Hf O O Hf O O O O O O Hf Hf O O Hf O O O O O O O O Hf O O Hf O O Hf Hf O O Hf O O O O O O Hf O Hf O O O Hf O O O Hf Hf Hf Hf O O O O O Hf Hf O O Ra Ra Y Ra Ra Y O O Ra O Ra O O O O", "tags": "11101010101011101001100101010110001111101001011000011100110100110100000121111222111222112121221211121112111222122122121122212111121221212121222211111111111111111", "positions_angstrom": [[10.212, 2.566, 10.587], [3.866, 9.168, 10.288], [8.113, 8.426, 11.655], [4.388, 4.452, 6.23], [2.112, 7.442, 11.42], [7.135, 4.186, 6.163], [1.679, 10.459, 11.018], [8.097, 5.47, 6.539], [5.889, 2.631, 12.145], [2.338, 1.19, 5.975], [6.266, 1.17, 9.995], [5.652, 2.505, 7.608], [5.286, 6.24, 9.153], [9.019, 3.5, 9.982], [7.161, 9.029, 12.835], [0.326, 8.301, 8.6], [5.857, 7.927, 12.859], [5.387, 7.601, 8.208], [7.51, 8.94, 7.141], [6.636, 10.525, 12.413], [3.68, 6.465, 9.593], [2.685, 3.723, 7.943], [7.8, 0.941, 7.732], [10.522, 10.109, 11.116], [9.202, 10.196, 5.586], [5.792, 1.121, 11.552], [0.176, 9.542, 5.917], [1.271, 7.058, 12.816], [9.549, 5.746, 5.838], [3.23, 0.15, 10.554], [4.023, 4.006, 10.654], [5.148, 8.707, 5.946], [6.307, 1.23, 8.379], [0.181, 9.492, 7.532], [2.923, 7.851, 10.057], [3.526, 3.444, 13.1], [10.184, 8.875, 10.016], [5.246, 5.242, 12.697], [9.36, 5.043, 9.477], [5.132, 10.328, 6.202], [8.708, 6.271, 10.301], [1.743, 5.409, 6.002], [5.978, 4.854, 8.444], [8.091, 4.59, 20.729], [0.517, 6.892, 7.809], [3.322, 1.444, 9.574], [4.713, 3.791, 12.076], [0.481, 6.482, 6.235], [0.49, 7.967, 5.45], [2.345, 2.781, 5.517], [3.814, 0.568, 5.657], [6.046, 6.497, 10.554], [1.923, 8.401, 8.963], [9.79, 0.996, 10.622], [2.765, 4.144, 6.372], [6.256, 7.944, 6.877], [0.434, 5.221, 9.688], [10.222, 6.793, 12.388], [8.501, 5.274, 8.114], [4.209, 0.668, 11.776], [6.557, 0.323, 5.54], [7.849, 10.387, 6.47], [6.157, 6.446, 12.16], [1.257, 8.101, 13.994], [1.267, 0.123, 5.345], [1.011, 2.663, 9.573], [5.297, 0.058, 7.828], [2.272, 2.344, 8.688], [1.971, 1.234, 7.558], [5.749, 4.013, 7.054], [7.004, 6.656, 6.259], [8.777, 6.936, 11.736], [10.565, 2.847, 24.03], [5.379, 1.858, 19.198], [10.468, 10.808, 19.201], [1.224, 6.612, 20.323], [4.25, 0.609, 16.834], [4.167, 4.595, 24.457], [2.724, 8.094, 22.935], [5.315, 6.344, 24.023], [10.087, 9.314, 14.842], [7.4, 9.785, 18.475], [4.934, 6.921, 19.82], [10.563, 6.346, 24.039], [6.565, 6.345, 22.438], [6.607, 1.094, 24.404], [1.492, 2.891, 20.309], [9.169, 10.346, 16.307], [9.415, 8.097, 24.465], [2.498, 2.507, 18.615], [9.418, 1.103, 24.465], [2.441, 1.062, 20.794], [9.416, 4.594, 24.46], [5.314, 9.841, 24.029], [1.275, 9.851, 20.297], [1.314, 9.839, 22.453], [10.226, 9.924, 12.679], [8.949, 4.581, 18.695], [7.683, 6.114, 12.654], [1.358, 4.597, 24.403], [7.493, 6.035, 18.462], [2.209, 6.746, 18.514], [10.348, 6.035, 19.003], [3.842, 9.843, 22.641], [7.545, 8.097, 20.773], [4.663, 7.832, 17.128], [3.102, 4.7, 14.766], [9.094, 2.847, 22.641], [1.358, 1.096, 24.403], [7.98, 8.096, 22.932], [2.171, 6.109, 15.868], [4.167, 8.094, 24.456], [10.566, 9.845, 24.04], [3.801, 8.136, 18.838], [9.093, 9.848, 22.654], [3.839, 6.344, 22.64], [0.644, 6.26, 17.057], [1.321, 2.845, 22.448], [2.232, 4.694, 20.695], [4.768, 9.781, 19.667], [1.313, 6.349, 22.451], [3.846, 2.843, 22.646], [6.608, 4.601, 24.404], [6.758, 2.864, 20.217], [4.167, 1.092, 24.46], [6.653, 9.848, 20.279], [9.835, 4.754, 16.831], [5.575, 4.446, 20.293], [10.343, 3.275, 19.45], [7.981, 1.097, 22.937], [2.554, 8.121, 20.792], [9.092, 6.347, 22.65], [6.607, 8.091, 24.399], [6.655, 6.196, 20.304], [7.978, 4.597, 22.931], [3.737, 0.868, 18.66], [5.314, 2.844, 24.036], [2.404, 9.721, 18.573], [6.568, 2.851, 22.453], [1.096, 10.434, 15.292], [1.357, 8.096, 24.413], [6.568, 9.84, 22.446], [2.729, 4.594, 22.931], [2.73, 1.093, 22.932], [10.542, 8.282, 20.12], [1.97, 5.626, 13.102], [0.337, 1.981, 16.98], [1.812, 1.541, 13.465], [1.95, 4.655, 11.06], [6.788, 6.634, 15.957], [4.086, 4.636, 18.18], [9.399, 9.184, 18.248], [4.846, 4.871, 15.621], [2.175, 3.228, 15.509], [6.818, 1.168, 16.683], [10.161, 7.859, 16.426], [3.387, 9.046, 15.309], [7.603, 1.05, 20.836], [7.695, 3.035, 18.406], [0.398, 3.178, 11.906], [7.902, 8.977, 14.25]]}, "run_times": ["melt and quench of 2 cells with the learned potential PET-MAD, 64 runs (161 atoms): 4,298 to 8,013 s each on 4 vCPUs (AMD EPYC).", "r²SCAN relaxation, 128 runs (161 atoms): 317 to 2,439 s each on 16 vCPUs (AMD EPYC, Intel Xeon).", "HSE06 single point, 4 runs (161 atoms): 705 to 939 s each on 16 vCPUs (AMD EPYC, Intel Xeon)."]}